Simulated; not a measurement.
{"material": "amorphous SiO₂/largely crystalline HfO₂ with an oxide layer of 75% Mo and 25% Ti", "family": "dipole layers between amorphous silica and largely crystalline hafnia", "design": {"dopant": "Mo", "codopant": "Ti", "share": 25}, "added_cations_1e14_per_cm2": {"Mo": 5.44, "Ti": 1.81}, "method": "Learned potentials made this structure. NEP89 quenched the two films, and PET-MAD relaxed them, and then, with every mass set to 25 u, melted the middle of the stack at 5000 K, held it at 3200 K for 4.5 ps, cooled it to 1400 K in 9 ps and then to 100 K, and relaxed it. r²SCAN at 500 eV (PAW, Γ point, dipole correction) then relaxed it for up to 12 steps, towards 0.12 eV/Å. Atoms tagged 0 stayed where the potentials put them, and those tagged 2 moved as one body. The undoped stacks' and crystalline oxides' values were calculated beforehand in the DFT code, with the same PAW files. A threshold shift is the vacuum step of a blank, which is the same stack with a layer of HfO₂, less this stack's.", "check_against_measurements": "This method missed its check: for six elements, differences between mean shifts were 0.32 V off, where 0.25 was allowed and predicting no change gives 0.44. That supports a large change's direction, and not its size. The other quantities are unchecked. No measured shift was compared for Mo. Measured with Ti alone, in other stacks: about +0.25 V for 1 nm of its oxide (Maeng et al., Applied Physics Letters 96, 082905, 2010).", "limits": "There is no silicon channel, gate metal or fixed charge, and the layer was put at the interface by hand. The potentials have no explicit long-range electrostatics. PET-MAD's energies favour large dipoles more than r²SCAN's do, so it probably exaggerates differences between layers. The slab's free faces can set its gap. The melt's height is fixed by an assumed volume for each oxide, which the added thickness mostly repeats.", "note": "This is one small glass. Its step scatters from glass to glass by 0.6 to 1.2 V, depending on the layer, so only the mean of many is a prediction. A state's shares are as the DFT code divides it among the atoms, and another division would give other shares.", "zero_of_the_shifts": "The blank only adds HfO₂ to HfO₂, which should shift nothing, yet its vacuum step lies 0.26 ± 0.05 V from that of the stack with no layer, for an unknown cause. So the zero of these shifts is unsure by about that much, and those from the blank were mostly more negative than the measured ones.", "threshold_shift_of_all_cells_V": {"mean": -0.298, "standard_error": 0.073, "cells": 119, "mean_from_the_stack_with_no_layer": -0.015}, "r2SCAN": {"vacuum_step_hafnia_less_silica_eV": -0.375, "slab_gap_eV": 2.253, "highest_filled_state_shares": {"O": 0.96, "Si": 0.0, "Hf": 0.04, "Mo": 0.0, "Ti": 0.0}, "lowest_empty_state_shares": {"O": 0.39, "Si": 0.0, "Hf": 0.03, "Mo": 0.57, "Ti": 0.0}, "threshold_shift_V": -1.174, "largest_force_left_eV_per_angstrom": 0.103, "dopants": {"Mo": {"effective_coordination_number": 3.94, "oxygen_bond_angstrom": 1.786, "share_of_its_oxygens_on_Si": 0.27, "share_of_its_oxygens_on_Hf": 0.54}, "Ti": {"effective_coordination_number": 4.27, "oxygen_bond_angstrom": 1.87, "share_of_its_oxygens_on_Si": 0.11, "share_of_its_oxygens_on_Hf": 1.0}}, "Si_O_Si_bridges": 41, "oxygens_on_one_Si": 14, "O_O_bonds": 0}, "structure_from_the_learned_potentials": {"cell_angstrom": [10.5, 10.5, 31.0], "elements": "O O Si O O O O O O O Si O O O Si Si O O Si Si O O Si Si O O Si O Si Si O Si Si Si Si Si O Si Si O Si O Si O O O O O Si O O O O O O Si O O O O O O O Si O O Si O O O O O Hf O O Hf O O O O O Hf Hf Hf O Hf O O O O Hf O O O Hf O O Hf Hf O O O O O O O Hf O O O Hf Hf Hf O O O O O O O O Hf O O O Hf Hf Hf O Hf O Hf O O Hf O O O O Hf Hf Hf O O O Mo Mo O O Mo O O O O O O Mo O Mo O O Ti O Ti O O O O O O O O Mo O", "tags": "010111010010110100001001011111000111000000000101000011110111110111111000211212212211112222212211112211211212211121122121221121121222211211221221111111111111111111111111111111", "positions_angstrom": [[8.918, 8.432, 8.654], [5.502, 0.769, 14.22], [9.775, 1.052, 7.42], [8.117, 10.155, 10.378], [9.321, 8.151, 11.48], [5.718, 0.457, 11.324], [4.837, 8.443, 8.252], [10.077, 8.646, 14.037], [6.283, 1.078, 8.868], [0.777, 1.049, 6.833], [7.436, 3.771, 15.015], [5.702, 6.305, 5.823], [0.392, 9.267, 9.835], [4.644, 6.56, 10.194], [7.134, 6.383, 6.696], [1.568, 9.72, 10.867], [3.78, 4.45, 5.568], [2.109, 9.531, 5.708], [1.842, 8.138, 6.549], [5.511, 2.351, 8.222], [8.982, 4.016, 14.431], [2.535, 3.349, 7.522], [4.111, 5.93, 6.219], [8.489, 3.48, 10.713], [6.579, 3.515, 7.999], [1.4, 8.711, 12.113], [0.28, 1.678, 10.282], [5.097, 4.406, 11.532], [0.012, 8.001, 12.579], [9.292, 9.036, 10.092], [4.159, 5.885, 7.843], [8.142, 3.76, 7.721], [2.794, 3.078, 9.091], [6.779, 5.089, 18.988], [3.861, 5.306, 10.948], [1.957, 6.121, 13.384], [8.94, 2.442, 7.12], [2.239, 0.499, 6.406], [9.228, 8.556, 7.063], [8.087, 7.658, 6.294], [5.133, 6.892, 8.686], [8.111, 5.044, 6.696], [3.501, 2.99, 6.257], [4.367, 2.756, 9.291], [4.866, 2.257, 6.748], [1.645, 4.643, 14.09], [2.849, 6.98, 5.9], [7.818, 4.631, 11.633], [3.508, 9.333, 8.581], [3.264, 0.193, 7.687], [6.653, 6.576, 8.238], [2.259, 8.384, 8.118], [7.246, 7.716, 14.889], [0.466, 6.465, 12.791], [3.028, 5.921, 12.196], [6.206, 7.743, 13.675], [0.204, 7.961, 6.606], [2.81, 4.46, 10.034], [7.504, 2.212, 10.813], [6.147, 6.304, 12.955], [4.821, 8.55, 14.186], [10.345, 6.414, 15.505], [8.663, 4.085, 9.232], [6.96, 0.782, 10.322], [3.04, 9.689, 10.119], [8.049, 2.423, 21.002], [6.39, 4.796, 12.431], [1.616, 2.18, 9.572], [2.449, 7.174, 14.487], [9.102, 10.183, 6.811], [2.8, 1.732, 5.475], [9.939, 0.973, 9.04], [10.316, 7.931, 25.098], [5.232, 8.46, 20.368], [6.174, 5.826, 20.25], [6.816, 2.683, 25.101], [1.602, 5.047, 21.879], [1.569, 3.976, 25.472], [3.316, 1.208, 23.711], [4.582, 5.168, 21.862], [10.315, 9.182, 23.515], [3.316, 2.681, 25.099], [5.638, 1.411, 16.209], [9.813, 3.307, 21.397], [5.897, 7.911, 18.043], [1.909, 1.172, 19.807], [8.566, 1.537, 25.525], [3.316, 6.458, 23.713], [6.817, 6.458, 23.712], [8.565, 9.226, 25.473], [8.567, 5.345, 24.0], [8.556, 10.362, 21.901], [10.317, 6.46, 23.709], [1.565, 1.535, 25.523], [7.024, 6.908, 16.683], [8.141, 7.755, 20.942], [7.092, 3.537, 18.84], [10.275, 9.722, 21.048], [3.316, 7.932, 25.1], [5.066, 1.535, 25.524], [1.708, 10.273, 21.779], [4.652, 3.115, 15.972], [10.316, 1.209, 23.712], [0.559, 2.208, 14.7], [0.628, 6.483, 18.609], [5.067, 6.785, 25.525], [9.397, 6.387, 20.183], [6.815, 9.181, 23.516], [10.315, 3.932, 23.518], [2.88, 7.601, 20.479], [6.946, 9.22, 21.426], [1.381, 4.466, 18.318], [6.818, 7.93, 25.1], [3.637, 10.49, 19.693], [1.155, 9.764, 19.266], [5.062, 3.976, 25.473], [8.563, 3.978, 25.475], [8.818, 8.005, 16.947], [6.816, 1.208, 23.713], [5.146, 10.307, 21.999], [8.569, 6.785, 25.525], [5.066, 0.095, 24.0], [0.287, 7.798, 20.694], [2.774, 2.556, 21.148], [3.316, 3.932, 23.515], [3.524, 8.131, 15.91], [5.218, 9.848, 18.474], [1.565, 0.096, 23.997], [10.407, 4.294, 19.802], [5.066, 5.346, 24.0], [5.066, 9.226, 25.473], [8.565, 0.097, 24.0], [6.816, 3.93, 23.517], [8.666, 1.565, 18.282], [3.522, 9.339, 21.405], [1.564, 9.226, 25.471], [9.862, 10.275, 16.448], [8.909, 5.154, 21.702], [3.316, 9.18, 23.516], [10.316, 2.682, 25.101], [4.57, 6.796, 19.433], [1.565, 5.346, 24.0], [1.565, 6.785, 25.525], [4.334, 9.992, 16.616], [3.104, 4.959, 19.644], [10.256, 8.088, 15.818], [3.131, 4.293, 21.374], [2.818, 5.027, 16.948], [9.134, 9.576, 19.242], [6.678, 2.026, 19.865], [7.321, 2.342, 15.732], [0.121, 1.484, 20.717], [0.918, 0.647, 11.353], [5.515, 1.482, 18.23], [1.347, 8.457, 16.559], [0.206, 4.003, 16.709], [8.681, 10.442, 17.733], [8.07, 5.96, 18.493], [5.107, 10.18, 12.902], [6.949, 10.23, 17.076], [9.965, 2.847, 11.064], [1.611, 7.962, 19.083], [3.436, 10.25, 12.688], [4.476, 4.844, 16.455], [1.868, 2.556, 18.475], [6.471, 8.851, 12.507], [7.059, 5.002, 15.986], [6.479, 3.805, 13.703], [4.87, 6.609, 15.843], [6.72, 0.105, 19.856], [5.435, 5.326, 18.014], [5.384, 2.536, 20.797], [0.228, 3.818, 14.955], [3.297, 7.749, 18.018]]}, "structure_after_r2SCAN": {"cell_angstrom": [10.5, 10.5, 31.0], "elements": "O O Si O O O O O O O Si O O O Si Si O O Si Si O O Si Si O O Si O Si Si O Si Si Si Si Si O Si Si O Si O Si O O O O O Si O O O O O O Si O O O O O O O Si O O Si O O O O O Hf O O Hf O O O O O Hf Hf Hf O Hf O O O O Hf O O O Hf O O Hf Hf O O O O O O O Hf O O O Hf Hf Hf O O O O O O O O Hf O O O Hf Hf Hf O Hf O Hf O O Hf O O O O Hf Hf Hf O O O Mo Mo O O Mo O O O O O O Mo O Mo O O Ti O Ti O O O O O O O O Mo O", "tags": "010111010010110100001001011111000111000000000101000011110111110111111000211212212211112222212211112211211212211121122121221121121222211211221221111111111111111111111111111111", "positions_angstrom": [[8.918, 8.432, 8.654], [5.631, 0.396, 14.244], [9.775, 1.052, 7.42], [8.149, 10.105, 10.388], [9.378, 8.037, 11.451], [5.806, 0.312, 11.344], [4.837, 8.443, 8.252], [10.164, 8.313, 14.037], [6.283, 1.078, 8.868], [0.777, 1.049, 6.833], [7.553, 3.349, 14.882], [5.702, 6.305, 5.823], [0.402, 9.248, 9.831], [4.691, 6.506, 10.196], [7.134, 6.383, 6.696], [1.578, 9.673, 10.874], [3.78, 4.45, 5.568], [2.109, 9.531, 5.708], [1.842, 8.138, 6.549], [5.511, 2.351, 8.222], [9.109, 3.565, 14.31], [2.535, 3.349, 7.522], [4.111, 5.93, 6.219], [8.543, 3.428, 10.696], [6.579, 3.515, 7.999], [1.422, 8.632, 12.092], [0.319, 1.634, 10.275], [5.175, 4.247, 11.429], [0.086, 7.82, 12.527], [9.314, 8.981, 10.104], [4.159, 5.885, 7.843], [8.142, 3.76, 7.721], [2.794, 3.078, 9.091], [6.922, 4.563, 18.92], [3.949, 5.213, 10.923], [2.016, 5.883, 13.327], [8.94, 2.442, 7.12], [2.239, 0.499, 6.406], [9.228, 8.556, 7.063], [8.087, 7.658, 6.294], [5.133, 6.892, 8.686], [8.111, 5.044, 6.696], [3.501, 2.99, 6.257], [4.367, 2.756, 9.291], [4.866, 2.257, 6.748], [1.709, 4.371, 13.942], [2.849, 6.98, 5.9], [7.887, 4.552, 11.651], [3.508, 9.333, 8.581], [3.264, 0.193, 7.687], [6.653, 6.576, 8.238], [2.259, 8.384, 8.118], [7.303, 7.419, 14.883], [0.588, 6.284, 12.63], [3.177, 5.772, 12.222], [6.236, 7.452, 13.689], [0.204, 7.961, 6.606], [2.818, 4.452, 10.023], [7.559, 2.156, 10.791], [6.123, 5.991, 13.04], [4.864, 8.25, 14.176], [10.446, 5.982, 15.374], [8.663, 4.085, 9.232], [6.987, 0.734, 10.312], [3.043, 9.672, 10.117], [8.402, 1.854, 20.939], [6.435, 4.55, 12.409], [1.661, 2.123, 9.568], [2.466, 6.893, 14.481], [9.102, 10.183, 6.811], [2.8, 1.732, 5.475], [9.939, 0.973, 9.04], [10.52, 7.212, 25.091], [5.402, 7.883, 20.318], [6.253, 5.266, 20.171], [7.02, 1.965, 25.093], [1.739, 4.2, 21.863], [1.773, 3.258, 25.465], [3.52, 0.489, 23.704], [4.838, 4.393, 21.851], [10.518, 8.464, 23.507], [3.52, 1.963, 25.091], [5.829, 0.972, 16.243], [10.151, 2.788, 21.374], [6.043, 7.432, 17.981], [2.141, 0.61, 19.72], [8.77, 0.819, 25.518], [3.52, 5.74, 23.706], [7.021, 5.739, 23.705], [8.769, 8.508, 25.465], [8.77, 4.627, 23.993], [8.76, 9.701, 21.874], [10.521, 5.742, 23.702], [1.769, 0.817, 25.516], [7.153, 6.466, 16.616], [8.262, 7.11, 20.846], [7.214, 3.009, 18.854], [10.496, 9.184, 21.003], [3.52, 7.214, 25.092], [5.27, 0.817, 25.517], [1.906, 9.629, 21.777], [4.827, 2.658, 15.959], [10.52, 0.491, 23.705], [0.786, 1.865, 14.509], [0.793, 5.931, 18.524], [5.271, 6.067, 25.517], [9.571, 5.809, 20.12], [7.019, 8.463, 23.509], [10.519, 3.214, 23.511], [3.032, 7.018, 20.404], [7.13, 8.594, 21.405], [1.575, 3.923, 18.265], [7.022, 7.212, 25.092], [3.837, 9.912, 19.691], [1.357, 9.234, 19.22], [5.266, 3.258, 25.466], [8.767, 3.259, 25.467], [8.967, 7.534, 16.897], [7.02, 0.49, 23.706], [5.344, 9.643, 21.986], [8.772, 6.067, 25.518], [5.27, -0.623, 23.992], [0.437, 7.254, 20.605], [3.164, 1.88, 21.026], [3.52, 3.214, 23.507], [3.648, 7.738, 15.906], [5.414, 9.365, 18.482], [1.769, -0.622, 23.99], [10.613, 3.758, 19.714], [5.27, 4.628, 23.993], [5.269, 8.508, 25.466], [8.769, -0.622, 23.992], [7.02, 3.212, 23.509], [8.838, 1.063, 18.261], [3.703, 8.718, 21.387], [1.768, 8.508, 25.463], [10.031, 9.808, 16.401], [9.146, 4.556, 21.661], [3.52, 8.462, 23.508], [10.52, 1.963, 25.093], [4.707, 6.272, 19.338], [1.769, 4.628, 23.993], [1.769, 6.067, 25.518], [4.491, 9.554, 16.641], [3.292, 4.381, 19.639], [10.395, 7.645, 15.775], [3.366, 3.615, 21.338], [2.992, 4.562, 16.908], [9.348, 9.049, 19.184], [6.988, 1.455, 19.886], [7.461, 1.936, 15.634], [0.413, 0.931, 20.706], [0.938, 0.604, 11.362], [5.719, 0.974, 18.256], [1.446, 7.974, 16.613], [0.424, 3.563, 16.585], [8.861, 9.941, 17.701], [8.22, 5.426, 18.444], [5.214, 9.904, 12.87], [7.141, 9.75, 17.027], [10.022, 2.821, 11.044], [1.754, 7.419, 18.999], [3.546, 10.001, 12.669], [4.628, 4.406, 16.35], [2.069, 2.017, 18.408], [6.504, 8.526, 12.476], [7.205, 4.604, 15.826], [6.568, 3.432, 13.578], [4.974, 6.205, 15.774], [6.954, -0.475, 19.837], [5.645, 4.858, 17.875], [5.755, 1.843, 20.937], [0.364, 3.445, 14.828], [3.435, 7.235, 17.956]]}, "run_times": ["melt and quench of 2 cells with the learned potential PET-MAD, 64 runs (174 atoms): 2,381 to 6,620 s each on 4 vCPUs (AMD EPYC, Intel Xeon).", "r²SCAN relaxation, 127 runs (174 atoms): 99 to 1,526 s each on 16 vCPUs (AMD EPYC, Intel Xeon).", "HSE06 single point, 4 runs (174 atoms): 614 to 946 s each on 16 vCPUs (AMD EPYC, Intel Xeon)."]}